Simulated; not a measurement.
{"formula": "AcTcO4Br", "space_group": "C2/m", "property": "band gap", "method": {"name": "HSE06, without phonons or spin–orbit coupling", "program": "dft", "known_error": "In our one test on a magnet of a 4d or 5d metal HSE06's gap was about 2 eV wider than the measured one, and in 44 magnetic insulators of 3d metals it missed by 0.7 eV on average."}, "notes": ["Whether the gap is direct is judged in the zone of the magnetic cell, which is twice as large as the crystal's primitive cell and folds its bands.", "Spin–orbit coupling, which is left out, may change this gap.", "An atomic sphere holds only a third to three quarters of a 4d or 5d ion's spin.", "The remaining notes are on the crystal's structure and ground state.", "r²SCAN can choose the wrong magnetic order, or give one to a crystal that really has none."], "caution": "The crystal's structure or ground state is in some doubt; see the notes after the results.", "values": {"band_gap_eV": 1.88, "gap_type": "indirect", "least_direct_gap_eV": 1.91, "band_gap_with_spin_orbit_eV": null, "sizes_of_the_largest_moments_within_atomic_spheres_μB": {"Tc": 0.42}}, "structure": {"cell": {"a": 11.07, "b": 7.583, "c": 7.237, "beta": 102.49}, "sites": [["Ac", "4i", 0.2288, 0, 0.1264], ["Tc", "4i", 0.3704, 0, 0.7287], ["O", "4i", 0.2897, 0, 0.496], ["O", "4i", 0.4703, 0, 0.2231], ["O", "8j", 0.1843, 0.3262, 0.1384], ["Br", "4i", 0.0252, 0, 0.7526]], "relaxed_in": "r²SCAN", "starting_structure": "a calculated one from the Alexandria database"}, "ground_state": {"method": "r²SCAN", "program": "dft", "energy_above_hull_meV_per_atom": 22, "band_gap_eV": 0.53, "band_gap_with_spin_orbit_eV": 0.53, "magnetic_order": "antiferromagnetic", "kind_of_order_is_decided_in_this_method": false}, "notes_on_the_results": {"notes": ["HSE06 with spin–orbit coupling isn't set up here for magnets. The change that the coupling makes in r²SCAN would leave a gap of 1.88 eV, but what it does to this partly filled shell there needn't hold in HSE06.", "The remaining notes are on the crystal's structure and ground state.", "The magnetic order is undecided, since the lowest states are too close to rank with confidence.", "The gap depends on the order: in r²SCAN and on the same k-points, another state, with a net moment of 1.0 μB per formula unit, has a gap that is 0.16 eV narrower."]}, "run_times": {"this_property": ["HSE06 single point with band energies (28 atoms, 9 k-points, bands at 3 k-points, spin-polarised): 49 s on 32 vCPUs (Intel Xeon)."]}}